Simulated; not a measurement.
{"formula": "NaBaPdH3", "space_group": "P6_3/mmc", "property": "self-trapping of a carrier as a small polaron", "of": {"carrier": "hole"}, "method": {"name": "r²SCAN supercell at one k-point, searched from several distortions in PBEsol, with the carrier's self-interaction avoided by taking its energy from an orbital of the distorted, neutral cell and its forces from a run with a twentieth of it, and corrected for the cell's size", "program": "VASP 6.6.1, with our DFT code for the permittivities, and pydefect 0.10.1 for the correction", "known_error": "In 34 cases in oxides and halides, of which only three were free holes, it agreed with measurement on whether a carrier traps itself."}, "notes": ["The supercell has 72 atoms, and its images lie 10.5 Å apart. In that cell, at one mean-value k-point, away from Γ, VASP relaxed three starting distortions with PBEsol, in which none bound the hole, and then the likeliest of them with r²SCAN. In r²SCAN, at that k-point, the undistorted cell's highest filled orbital is 81% on Pd and 13% on H, counting only what lies within spheres about the atoms.", "A starting distortion around a single atom was calculated for Pd and H, and for no other element. Much of the valence-band top lies on Pd.", "The remaining notes are on the crystal's structure and ground state.", "The gap in r²SCAN is typically 20 to 30% too narrow, by our tests."], "caution": "Some of these results are doubtful; see the notes after them.", "values": {"trapping_energy_eV": 0.0}, "structure": {"cell": {"a": 6.066, "c": 6.055}, "sites": [["Na", "2a", 0, 0, 0], ["Ba", "2c", "1/3", "2/3", 0.25], ["Pd", "2d", "1/3", "2/3", 0.75], ["H", "6h", 0.8312, 0.6624, 0.25]], "relaxed_in": "r²SCAN", "starting_structure": "a measured one from the Crystallography Open Database"}, "ground_state": {"method": "r²SCAN", "program": "our DFT code", "energy_above_hull_meV_per_atom": 0, "magnetic_order": "none"}, "notes_on_the_results": {"notes": ["No self-trapped hole was found. Held on a single Pd (one with 3 H neighbours), it costs 0.08 eV more than a free hole at the valence-band top, and is on the verge of spreading out. So the trapping energy is given as 0, though that cost is within this method's error. A large polaron, wider than the cell, isn't ruled out."]}, "run_times": {"this_property": ["Our DFT code, r²SCAN single point (12 atoms, 4×4×4 k-mesh): 4 s on 4 vCPUs (AMD EPYC).", "Our DFT code, r²SCAN DFPT Γ-point phonons, permittivity and Born charges with their ground state (12 atoms, 5×5×5 k-mesh, further k-points of its own for the field's response): 29 s on 16 vCPUs (Intel Xeon).", "Our DFT code, r²SCAN DFPT Γ-point phonons with their ground state (12 atoms, 7×7×7 k-mesh): 37 s on 16 vCPUs (Intel Xeon).", "pydefect, finite-size charge corrections: 3 s on 4 vCPUs (AMD EPYC)."]}}